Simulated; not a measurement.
{"formula": "CuRuO3F", "space_group": "P-1", "property": "band gap", "method": {"name": "HSE06, without phonons or spin–orbit coupling", "program": "dft", "known_error": "In our tests on 44 magnetic insulators of 3d metals, HSE06 missed the measured gap, mostly an edge of absorption, by 0.7 eV on average, and was usually too wide."}, "notes": ["Whether the gap is direct is judged in the zone of the magnetic cell, which is twice as large as the crystal's primitive cell and folds its bands.", "The remaining notes are on the crystal's structure and ground state.", "r²SCAN binds monovalent Cu in oxides too weakly against divalent Cu and the metal, by about 0.1 eV for each Cu atom in our test against measurement. So it makes Cu₂O unstable against CuO and Cu, though the real one is stable.", "r²SCAN can choose the wrong magnetic order, or give one to a crystal that really has none."], "caution": "The crystal's structure or ground state is in some doubt; see the notes after the results.", "values": {"band_gap_eV": 1.95, "gap_type": "indirect", "least_direct_gap_eV": 2.28}, "structure": {"cell": {"a": 3.782, "b": 6.406, "c": 6.392, "alpha": 63.68, "beta": 85.61, "gamma": 81.61}, "sites": [["Cu", "2i", 0.2151, 0.3464, 0.2058], ["Ru", "2i", 0.2438, 0.1631, 0.7926], ["O", "2i", 0.189, 0.4054, 0.886], ["O", "2i", 0.2446, 0.9108, 0.146], ["O", "2i", 0.2664, 0.3514, 0.489], ["F", "2i", 0.3354, 0.8726, 0.7289]], "relaxed_in": "r²SCAN", "starting_structure": "a calculated one from the Open Quantum Materials Database"}, "ground_state": {"method": "r²SCAN", "program": "dft", "energy_above_hull_meV_per_atom": 83, "band_gap_eV": 0.48, "magnetic_order": "antiferromagnetic"}, "notes_on_the_results": {"notes": ["The remaining notes are on the crystal's structure and ground state.", "The ground state leaves out spin–orbit coupling, which is strong on Ru, and can change or remove the moments, and with them the order and any gap."]}, "run_times": {"this_property": ["HSE06 single point with band energies (24 atoms, 36 k-points, bands at 9 k-points, spin-polarised): 66 s on 16 vCPUs (AMD EPYC)."]}}